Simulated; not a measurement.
{"formula": "BiAuOTe", "space_group": "P4/nmm", "property": "electric field gradients and quadrupole couplings", "method": {"name": "r²SCAN", "program": "dft", "known_error": "These runs use's own PAW data, which differ from the ground state's."}, "notes": ["Spin–orbit coupling is left out, which can move the gradients at and beside Bi, Au and Te. In our tests it moved some heavy elements' by next to nothing, and Bi's in Bi₂Se₃ by over half.", "The remaining notes are on the crystal's structure and ground state.", "The ground state's two gaps alone don't show whether spin–orbit coupling has inverted the bands.", "Without spin–orbit coupling, the gap in r²SCAN of a compound of Pb, Bi or Po can be far wider than the real one, as it is in PbTe and Bi₂Te₃.", "With spin–orbit coupling a gap in r²SCAN is usually too narrow, unless the bands are inverted, so it needn't be nearer the real one than the gap without."], "values": {"sites": {"Bi": {"Vzz_1e21_V_per_m2": -4.95, "asymmetry": 0.0, "Vzz_axis": "along c", "isotope": "209Bi", "quadrupole_coupling_size_MHz": 50.5, "highest_NQR_line_MHz": 8.41}, "Au": {"Vzz_1e21_V_per_m2": 2.01, "asymmetry": 0.0, "isotope": "197Au", "quadrupole_coupling_size_MHz": 26.5, "highest_NQR_line_MHz": 13.3}, "O": {"Vzz_1e21_V_per_m2": -1.59, "asymmetry": 0.0, "isotope": "17O", "quadrupole_coupling_size_MHz": 0.986, "highest_NQR_line_MHz": 0.296}, "Te": {"Vzz_1e21_V_per_m2": 32.5, "asymmetry": 0.0}}}, "structure": {"origin_choice": 2, "cell": {"a": 4.054, "c": 10.251}, "sites": [["Bi", "2c", 0.25, 0.25, 0.3812], ["Au", "2a", 0.75, 0.25, 0], ["O", "2b", 0.75, 0.25, 0.5], ["Te", "2c", 0.25, 0.25, 0.795]], "relaxed_in": "r²SCAN", "starting_structure": "a calculated one from the Open Quantum Materials Database"}, "ground_state": {"method": "r²SCAN", "program": "dft", "energy_above_hull_meV_per_atom": 99, "magnetic_order": "none"}, "notes_on_the_results": {"notes": ["The gradients are for atoms at rest. Vzz is the tensor's principal value of largest size. A coupling is the size of eQVzz/h, for the isotope's tabulated quadrupole moment Q (Stone, IAEA, INDC(NDS)-0833, 2021, and for Bi arXiv:2503.19488).", "By Löwdin's projections in the DFT code, Bi's p orbital along the axis of Vzz holds 0.65 electrons, and the two across it 0.63 each on average. These counts move charge from anions to cations, so they compare only between sites with like neighbours, and to about 0.03 electron. In our tests an imbalance of under 0.2 electron followed the gradient poorly.", "The gradient at Au is less sure than the known error says. Those of linear gold(I) were 11 to 38% too small, and those of square-planar gold(III) up to 1.9 mm/s off, most of all where the measured one is near zero."]}, "run_times": {"this_property": ["r²SCAN single point with electric field gradients (8 atoms, 256 k-points): 18 s on 4 vCPUs (Intel Xeon).", "r²SCAN single point (8 atoms, 256 k-points): 14 s on 4 vCPUs (AMD EPYC).", "Together these used 2.1 vCPU-minutes."]}}